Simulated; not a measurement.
{"formula": "AgCuGa2Te2Se2", "space_group": "C2", "property": "point defect", "of": {"defect": "N on Te's site"}, "method": {"name": "DD-RSH-CAM supercell at one k-point, with the atoms held where r²SCAN+rVV10 left them after a search in PBEsol, and corrected for its size", "program": "VASP 6.6.1, with our DFT code for the band gap and the permittivities, and pydefect 0.10.1 for the correction", "known_error": "Four deep acceptors' levels were 0.4 to 1.2 eV deeper than measured."}, "notes": ["Charges from +1 to −1 were calculated, in a supercell of 48 atoms whose images lie 11.1 Å apart. There, at one mean-value k-point, away from Γ, VASP relaxed eight defect structures with PBEsol, and then, with r²SCAN+rVV10, the best at each charge that the defect held. A relaxation stops, often at its first step in the second functional, once it is predicted to gain under 4 meV more in the first or 8 meV in the second, and that gain is counted. One that runs out of steps may have up to 50 meV left. The size correction (after Kumagai and Oba) uses a static permittivity of 12.0 to 12.6 by axis.", "Only the nearest neighbours are listed, so longer bonds may be left out.", "A shallow level's depth isn't the hybrid's own, since the model takes its mass and permittivity from the study in r²SCAN.", "The remaining notes are on the crystal's structure and ground state.", "r²SCAN+rVV10 puts Cu's and Ag's filled d levels too high, so such a compound's gap is typically 0.6 to 1.1 eV too narrow, and can close.", "With spin–orbit coupling a gap in r²SCAN+rVV10 is usually too narrow, so it needn't be nearer the real one than the gap without."], "caution": "Some of these results are doubtful; see the notes after them.", "structure": {"cell": {"a": 8.38, "b": 11.56, "c": 5.911, "beta": 134.21}, "sites": [["Ag", "2a", 0, 0, 0], ["Cu", "2b", 0, 0.7792, 0.5], ["Ga", "2a", 0, 0.5096, 0], ["Ga", "2b", 0, 0.2717, 0.5], ["Te", "4c", 0.2378, 0.6477, 0.9853], ["Se", "4c", 0.2315, 0.3855, 0.466]], "relaxed_in": "r²SCAN+rVV10", "starting_structure": "a calculated one from the Materials Project"}, "values": {"host_band_gap_eV": 1.53, "stable_charges": [0, -1], "transition_levels": [{"charges": "0/-1", "above_valence_band_eV": 0.04, "below_conduction_band_eV": 1.49, "kind": "shallow acceptor"}]}, "ground_state": {"method": "r²SCAN+rVV10", "program": "our DFT code", "energy_above_hull_meV_per_atom": 34, "magnetic_order": "none"}, "notes_on_the_results": {"notes": ["VASP then ran DD-RSH-CAM on two of the defect's structures and on the perfect cell, with the atoms held. Those are the states that were stable in r²SCAN or might become so, and the hybrid hasn't tested any other charge. The valence-band top is the perfect cell's highest level, moved by r²SCAN's step from its k-point to the true top, and the gap of 1.5 eV is DD-RSH-CAM's by our DFT code. These values leave out spin–orbit coupling, which narrows the ground state's gap by 0.12 eV. DD-RSH-CAM's share of exact exchange falls from 100% at short range to 10% at long range, which is the inverse of the crystal's electronic permittivity, and is half way between at 0.4 Å. In our tests DD-RSH-CAM gives Cu₂O its measured gap, but makes those of CuCl, CuBr and CuI 0.5 to 0.8 eV too wide.", "As the Fermi level rises through the gap, the defect's charge goes from 0 to −1. (0/−1) is shallow: no deeper state of its hole was found, and a hydrogen-like model with a calculated band mass of 0.5 free-electron masses binds it by roughly 0.045 eV. No positive state was found to be stable in the gap.", "Counting from the valence-band top, the study from r²SCAN+rVV10's energies, in HSE06's gap of 1.2 eV, has (0/−1) shallow, about 0.045 eV from the valence-band top by a hydrogen-like model.", "At a charge of −1, it has 2 Ga at 1.91 Å, 1 Cu at 1.96 Å and 1 Ag at 2.24 Å, where Te had 1 Cu at 2.56 Å, 2 Ga at 2.61 Å and 1 Ag at 2.74 Å, and lies 0.3 Å off the site, and one Cu atom has moved 0.8 Å towards the defect's site.", "In DD-RSH-CAM some of the charge is in a band at a charge of 0, so that state is left out.", "At a charge of −1, DD-RSH-CAM leaves a force of 1.0 eV/Å, net of any in the perfect cell, on an atom, so that state might gain up to some tenths of an eV by relaxing.", "These further numbers aren't settled. A state at a charge of 0 isn't counted, since some of the charge is in a band. If it is counted, then by DD-RSH-CAM's own states, at 0 and −1, (0/−1) lies 0.05 eV above the valence-band top. The energy of so spread a hole depends on the cell. At its one k-point, the perfect crystal's highest filled level lies 0.16 eV below the valence-band top, and the hole gains up to 0.17 eV by exchange with itself."]}, "run_times": {"this_property": ["Our DFT code, r²SCAN DFPT permittivity and Born charges with their ground state (8 atoms, 200 k-points, further k-points of its own for the field's response): 1.9 min on 16 vCPUs (AMD EPYC).", "Our DFT code, RPA@r²SCAN dielectric matrix at one q-point with its ground state (8 atoms, 4 k-points, 856 empty bands, 150 eV screening cutoff): 40 s on 16 vCPUs (Intel Xeon).", "Our DFT code, DD-RSH-CAM single point (8 atoms, 75 k-points): 2.1 min on 16 vCPUs (Intel Xeon).", "Our DFT code, DD-RSH-CAM's screened stand-in single point with band energies (8 atoms, 75 k-points, bands at 2 k-points): 1.8 min on 16 vCPUs (Intel Xeon).", "Our DFT code, r²SCAN single point, 2 runs (8 atoms): 11 s (48 k-points) and 45 s (200 k-points) on 4 vCPUs (Intel Xeon).", "Our DFT code, r²SCAN single point with band energies, 3 runs (8 atoms): from 13 s (112 k-points, bands at 4 k-points) to 39 s (120 k-points, bands at 180 k-points) on 4 vCPUs, summing to 75 s.", "Our DFT code, HSE06 single point with band energies (8 atoms, 75 k-points, bands at 2 k-points): 1.9 min on 16 vCPUs (Intel Xeon 6975P-C).", "Our DFT code, r²SCAN DFPT Γ-point phonons, permittivity and Born charges with their ground state (8 atoms, 200 k-points, further k-points of its own for the field's response): 2.9 min on 16 vCPUs (AMD EPYC).", "pydefect, finite-size charge corrections, 8 runs: 1 to 3 s each on 4 vCPUs (AMD EPYC), summing to 16 s.", "Its runs, timed or not, include those on the perfect crystal, and the semilocal search for the defect's structures."]}}